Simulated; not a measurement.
{"series": "Core levels after a step on bare TiN(100): MCl₃ dissociates at its bond to Cl", "what_changes": "the central atom M", "about": "These values are gathered from the members' own records, and the series may have further members that aren't given here. A pair of members is compared in the methods that have both. The methods disagree on it if two put it in opposite orders, each by more than any stated margin, and it's otherwise too close to tell if one is within that margin. Signs are counted likewise. A percentage is null where the mean size is within the margin. Agreement between methods doesn't show that they're right.", "quantities": [{"quantity": "Cl 2p3/2 binding energy from the Fermi level, in eV", "methods_and_checks": ["Plane-wave PAW DFT in VASP 6.6.1, as the difference of total energies with and without a core hole, corrected on a surface for the hole's periodic images. Each functional takes the same structure, which r²SCAN+rVV10 in our DFT code relaxed, mostly from a learned potential's proposal. Each element's binding energies are tied to one measured line, so the functionals' agreement on their size shows little, and it's their changes between members that test them. The runs have a frozen core, and on our test molecules r²SCAN's 2p shifts of Al, Si, P and S were on average 6 to 7% larger than all-electron PySCF's, by up to 0.6 eV, and some metals' were off by as large a share or more. A small shift whose initial- and final-state parts nearly cancel can be off by a larger one. A member with unlike atoms of an element gives the sort that its note names. Unless the quantity names an element, that atom can be of another element from one member to the next, as the one that binds comes first. Outside metals each face has its own zero, its vacuum level, so a change of binding energy between faces includes that of their potentials, and spectra wouldn't show it as it stands. Members can differ in their site and coverage, and their own records have the known errors."], "members": [{"member": "Al (monomer)", "note": "2p3/2 of Cl, bonded to Ti of the surface; its sort is unchecked against measurements", "r²SCAN": 197.98, "RPBE": 197.96, "PBEsol": 197.94}, {"member": "B", "note": "2p3/2 of Cl, bonded to Ti of the surface; its sort is unchecked against measurements", "r²SCAN": 198.03, "RPBE": 198.02, "PBEsol": 197.99}], "agreement": {"margin": 0.1, "all methods": {"on_each_member's_sign": {"agree": 2, "disagree": 0}, "on_each_pair's_order": {"agree": 0, "disagree": 0, "too_close_to_tell": 1}}, "RPBE against r²SCAN": {"on_each_member's_sign": {"agree": 2, "disagree": 0}, "on_each_pair's_order": {"agree": 0, "disagree": 0, "too_close_to_tell": 1}, "mean_difference": -0.015, "mean_absolute_difference_as_percent_of_the_mean_size": 0.0, "mean_absolute_difference_in_changes_between_members_as_percent_of_their_mean_size": null}, "PBEsol against r²SCAN": {"on_each_member's_sign": {"agree": 2, "disagree": 0}, "on_each_pair's_order": {"agree": 0, "disagree": 0, "too_close_to_tell": 1}, "mean_difference": -0.04, "mean_absolute_difference_as_percent_of_the_mean_size": 0.0, "mean_absolute_difference_in_changes_between_members_as_percent_of_their_mean_size": null}}}, {"quantity": "shift from the substrate's own line, of a surface atom that the species has changed, in eV", "methods_and_checks": ["Plane-wave PAW DFT in VASP 6.6.1, as the difference of total energies with and without a core hole, corrected on a surface for the hole's periodic images. Each functional takes the same structure, which r²SCAN+rVV10 in our DFT code relaxed, mostly from a learned potential's proposal. Each element's binding energies are tied to one measured line, so the functionals' agreement on their size shows little, and it's their changes between members that test them. The runs have a frozen core, and on our test molecules r²SCAN's 2p shifts of Al, Si, P and S were on average 6 to 7% larger than all-electron PySCF's, by up to 0.6 eV, and some metals' were off by as large a share or more. A small shift whose initial- and final-state parts nearly cancel can be off by a larger one. A member with unlike atoms of an element gives the sort that its note names. Unless the quantity names an element, that atom can be of another element from one member to the next, as the one that binds comes first. Outside metals each face has its own zero, its vacuum level, so a change of binding energy between faces includes that of their potentials, and spectra wouldn't show it as it stands. Members can differ in their site and coverage, and their own records have the known errors."], "members": [{"member": "Al (monomer)", "note": "2p3/2 of surface Ti bonded to 5 N, and to Cl of the species; its sort is unchecked against measurements", "r²SCAN": 0.17, "RPBE": 0.14, "PBEsol": 0.13}, {"member": "B", "note": "2p3/2 of surface Ti bonded to 5 N, and to B of the species; its sort is unchecked against measurements", "r²SCAN": -0.05, "RPBE": -0.09, "PBEsol": -0.12}], "agreement": {"margin": 0.1, "all methods": {"on_each_member's_sign": {"agree": 1, "disagree": 0, "too_close_to_tell": 1}, "on_each_pair's_order": {"agree": 1, "disagree": 0}}, "RPBE against r²SCAN": {"on_each_member's_sign": {"agree": 1, "disagree": 0, "too_close_to_tell": 1}, "on_each_pair's_order": {"agree": 1, "disagree": 0}, "mean_difference": -0.035, "mean_absolute_difference_as_percent_of_the_mean_size": 31.8, "mean_absolute_difference_in_changes_between_members_as_percent_of_their_mean_size": 4.5}, "PBEsol against r²SCAN": {"on_each_member's_sign": {"agree": 1, "disagree": 0, "too_close_to_tell": 1}, "on_each_pair's_order": {"agree": 1, "disagree": 0}, "mean_difference": -0.055, "mean_absolute_difference_as_percent_of_the_mean_size": 50.0, "mean_absolute_difference_in_changes_between_members_as_percent_of_their_mean_size": 13.6}}}]}